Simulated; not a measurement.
{"formula": "MnCo2AuN", "space_group": "P4/mmm", "property": "Mössbauer parameters", "of": {"nucleus": "197Au"}, "method": {"name": "r²SCAN", "program": "dft", "known_error": "Those of linear gold(I) were 11 to 38% too small, and those of square-planar gold(III) up to 1.9 mm/s off, most of all where the measured one is near zero. These runs use the DFT code's usual PAW data, as the ground state did."}, "notes": ["The hyperfine field rests on the calculated magnetic order, leaves out its orbital and dipolar parts, which can be as large, and isn't given as a value. It has hardly been tested at this nucleus, and may be several times off.", "Spin–orbit coupling is left out, which can move the gradients at and beside Au. In our tests it moved some heavy elements' by next to nothing, and Bi's in Bi₂Se₃ by over half.", "The gradients are those of the magnetic state, whose order, uneven filling of the orbitals or slight distortion can give a site a gradient or an asymmetry that the structure's symmetry forbids.", "The line was fitted to shifts from −1.47 to +2.45 mm/s, so one outside that range may be further off.", "The remaining notes are on the crystal's structure and ground state.", "r²SCAN can give a metal moments that are too large, or that the real one lacks, and can choose the wrong order.", "r²SCAN puts the magnetic metals Cr, Fe and Co too low in energy beside many of their compounds, so this crystal's energy above the hull may be too high."], "values": {"sites": {"Au": {"isomer_shift_mm_per_s": null, "quadrupole_splitting_mm_per_s": 0.2, "Vzz_1e21_V_per_m2": 1.9, "asymmetry": 0, "Vzz_axis": "along c", "contact_hyperfine_field_T": null}}}, "structure": {"cell": {"a": 3.838, "c": 3.963}, "sites": [["Mn", "1a", 0, 0, 0], ["Co", "2e", 0, 0.5, 0.5], ["Au", "1c", 0.5, 0.5, 0], ["N", "1b", 0, 0, 0.5]], "relaxed_in": "r²SCAN", "starting_structure": "a calculated one from the Alexandria database"}, "ground_state": {"method": "r²SCAN", "program": "dft", "energy_above_hull_meV_per_atom": 43, "magnetic_order": "ferromagnetic"}, "notes_on_the_results": {"notes": ["The parameters are for atoms at rest. Velocities are for the γ ray of 77.3 keV. The splitting has the sign of eQVzz, for the ground level's tabulated quadrupole moment Q of +547 mb (Stone, IAEA, INDC(NDS)-0833, 2021).", "At Au the isomer shift comes out as +2.91 mm/s.", "At Au the calculation gives a contact hyperfine field of −248.5 T, counted as positive along the crystal's net spin moment.", "By Löwdin's projections in the DFT code, Au's d orbitals hold 9.69 electrons, and dxy + dx²−y² − (dxz + dyz)/2 − dz² is 0.00, with z along the axis of Vzz. These counts move charge from anions to cations, so they compare only between sites with like neighbours, and to about 0.03 electron. A positive imbalance makes Vzz more positive, but uneven p orbitals, which aren't counted, often outweigh it.", "The isomer shift is against a source in Pt, from the density at the nucleus by a straight line that is fitted to the measured shifts of 12 sites. It misses those by nearly a fifth of their range, so the shift isn't given as a value."]}, "run_times": {"this_property": ["r²SCAN single point with electric field gradients (5 atoms, 6,656 k-points, spin-polarised): 97 s on 4 vCPUs (Intel Xeon).", "r²SCAN single point with electric field gradients on a coarser k-mesh as a check (5 atoms, 3,136 k-points, spin-polarised): 70 s on 4 vCPUs (Intel Xeon).", "r²SCAN single point (5 atoms, 1,458 k-points, spin-polarised): 78 s on 4 vCPUs (Intel Xeon).", "Together these used 16 vCPU-minutes."]}}